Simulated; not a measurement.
{"material": "amorphous Ga₀.₆Nb₀.₄O₁.₉ on Si", "family": "amorphous insulators on silicon, germanium and other cubic channels", "design": {"channel": "Si", "host": "Ga", "guest": "Nb", "share": 0.4, "nitrogen": 0}, "what": "one periodic stack of amorphous Ga₀.₆Nb₀.₄O₁.₉ and Si(001), with two interfaces", "formula": "Ga25Nb17O96Si88", "method": "A stack is periodic, with two abrupt interfaces on Si(001), and has no native oxide, interlayer, hydrogen or fixed charge. The insulator has just enough extra anions to take the electrons of the faces' cut bonds. The insulator was melted and quenched between the faces by the learned potential PET-MAD, with every mass set to 25 u, under restraints that keep the channel whole, its back bonds free of anions, the anions apart and the film unpolarised. Then r²SCAN relaxed it for up to about eight steps at one k-point, with the channel's inner planes held, and lined up the two sides by the potentials at their atoms. The insulator's edges are medians over 6 cells of the glass alone, which PET-MAD quenched and r²SCAN relaxed. They are from PBE0 with 1/ε∞ of exact exchange, in one snapshot of PET-MAD's zero-point and 300 K vibrations. The channel's edges are HSE06's at r²SCAN's lattice, with the valence edge raised as spin–orbit coupling raises r²SCAN's. The code is our DFT code, but for the channel's lattice and spin–orbit shift and the glass's ε∞, which are VASP's.", "check_against_measurements": {"summary": "This method failed its check, against internal photoemission from one group on 12 channels and photoemission from seven groups on silicon. Between channels, a change in the insulator's conduction edge over the channel's valence edge was 0.68 eV off (root mean square), where 0.5 was allowed and predicting no change gives 0.70. A change of insulator was 0.69 eV off for electrons, against 0.64, and 0.87 for holes, against 0.92. Without silica, both were about twice as far off as predicting no change. Against internal photoemission, the conduction edges of insulators other than silica lay 0.5 eV too low on silicon, on average, and 0.5 eV too high on germanium. Barriers for holes were 0.7 eV too high on average, and Al₂O₃'s and HfO₂'s on silicon 0.9 to 2.3 eV too high. Nine of the alloy channels weren't compared, SiGe among them. The channel's gap, which the barrier for electrons subtracts, is unchecked, as are the density, the permittivity and the bonds.", "properties": {}}, "caveats": ["The potential feels no long-range field, and it sets where the ions near the interface end up, and so the interface's dipole. Melting eight pairs again in r²SCAN moved their mean barriers by up to 0.7 eV, and the standard errors leave that out.", "A stack has a gap if r²SCAN gives it over 0.3 eV at its one k-point. The others are averaged in, and the mean is unsound if they are the majority.", "By our own rule, a cell is partly crystallised if its cations' strongest Bragg peak is over half a perfect crystal's. Glassy ones have 0.15 to 0.4 of it, and some lie between.", "The hybrid's gaps of these glasses can miss those of real films by about 2 eV either way. Silica's is 9.9 eV against a measured 8.9 (Afanas'ev and Stesmans, 2000)."], "this_stack": {"electron_barrier_ev": 0.491, "hole_barrier_ev": 4.068, "r2scan_gap_at_one_k_point_ev": 0.519}, "mean_of_all_stacks": {"electron_barrier_ev": null, "hole_barrier_ev": null, "percent_with_a_gap": 30.0}, "partly_crystallised": false, "strongest_bragg_peak_of_the_cations": 0.302, "mean_atom_of_the_channel_faces": {"bonds_to_insulator_anions": 2.0, "bonds_to_insulator_cations": 0.0, "bonds_along_the_face": 0.0, "share_with_under_four_bonds": 0.0}, "largest_force_left_ev_angstrom": 0.18, "quench_ps": 14.7, "structure_from_learned_potential": {"lattice_angstrom": [[10.88, 0.0, 0.0], [0.0, 10.88, 0.0], [0.0, 0.0, 31.729]], "sites_fractional": [["Si", 0.9706, 0.966, 0.4338], ["Si", 0.2825, 0.2652, 0.428], ["Si", 0.0209, 0.5143, 0.4363], ["Si", 0.2409, 0.7112, 0.4317], ["Si", 0.5208, 0.0317, 0.4275], ["Si", 0.7412, 0.2246, 0.4397], ["Si", 0.4848, 0.4764, 0.4231], ["Si", 0.7495, 0.7715, 0.4266], ["Si", 0.1232, 0.3716, 0.3905], ["Si", 0.3784, 0.1267, 0.3825], ["Si", 0.1275, 0.8667, 0.3927], ["Si", 0.3732, 0.6195, 0.3829], ["Si", 0.634, 0.3636, 0.3851], ["Si", 0.8769, 0.123, 0.3898], ["Si", 0.6194, 0.8827, 0.3838], ["Si", 0.8726, 0.6202, 0.3911], ["Si", 0.9999, 0.2487, 0.3456], ["Si", 0.2459, 0.9948, 0.3453], ["Si", 0.9988, 0.748, 0.3461], ["Si", 0.2447, 0.4929, 0.3429], ["Si", 0.5027, 0.2523, 0.3409], ["Si", 0.7521, 0.0048, 0.3432], ["Si", 0.4977, 0.7508, 0.3426], ["Si", 0.7514, 0.4995, 0.3444], ["Si", 0.125, 0.125, 0.3], ["Si", 0.375, 0.375, 0.3], ["Si", 0.125, 0.625, 0.3], ["Si", 0.375, 0.875, 0.3], ["Si", 0.625, 0.125, 0.3], ["Si", 0.875, 0.375, 0.3], ["Si", 0.625, 0.625, 0.3], ["Si", 0.875, 0.875, 0.3], ["Si", 0.0, 0.0, 0.2572], ["Si", 0.25, 0.25, 0.2572], ["Si", 0.0, 0.5, 0.2572], ["Si", 0.25, 0.75, 0.2572], ["Si", 0.5, 0.0, 0.2572], ["Si", 0.75, 0.25, 0.2572], ["Si", 0.5, 0.5, 0.2572], ["Si", 0.75, 0.75, 0.2572], ["Si", 0.125, 0.375, 0.2143], ["Si", 0.375, 0.125, 0.2143], ["Si", 0.125, 0.875, 0.2143], ["Si", 0.375, 0.625, 0.2143], ["Si", 0.625, 0.375, 0.2143], ["Si", 0.875, 0.125, 0.2143], ["Si", 0.625, 0.875, 0.2143], ["Si", 0.875, 0.625, 0.2143], ["Si", 0.0, 0.25, 0.1714], ["Si", 0.25, 0.0, 0.1714], ["Si", 0.0, 0.75, 0.1714], ["Si", 0.25, 0.5, 0.1714], ["Si", 0.5, 0.25, 0.1714], ["Si", 0.75, 0.0, 0.1714], ["Si", 0.5, 0.75, 0.1714], ["Si", 0.75, 0.5, 0.1714], ["Si", 0.125, 0.125, 0.1286], ["Si", 0.375, 0.375, 0.1286], ["Si", 0.125, 0.625, 0.1286], ["Si", 0.375, 0.875, 0.1286], ["Si", 0.625, 0.125, 0.1286], ["Si", 0.875, 0.375, 0.1286], ["Si", 0.625, 0.625, 0.1286], ["Si", 0.875, 0.875, 0.1286], ["Si", 0.0026, 0.9976, 0.0848], ["Si", 0.2517, 0.249, 0.0844], ["Si", 0.9993, 0.5001, 0.0845], ["Si", 0.2555, 0.7451, 0.0854], ["Si", 0.5005, 0.9987, 0.086], ["Si", 0.7543, 0.2475, 0.0862], ["Si", 0.5013, 0.4992, 0.0837], ["Si", 0.7518, 0.7474, 0.0836], ["Si", 0.1286, 0.3763, 0.0416], ["Si", 0.3759, 0.1201, 0.0421], ["Si", 0.1315, 0.8716, 0.0434], ["Si", 0.3786, 0.6237, 0.0388], ["Si", 0.6293, 0.3694, 0.0431], ["Si", 0.8823, 0.1267, 0.042], ["Si", 0.6253, 0.8757, 0.0422], ["Si", 0.8727, 0.6201, 0.0385], ["Si", 0.9902, 0.2687, 0.9977], ["Si", 0.2698, 0.977, 0.9984], ["Si", 0.028, 0.7284, 0.0009], ["Si", 0.23, 0.518, 0.9962], ["Si", 0.5244, 0.2238, 0.0014], ["Si", 0.7337, 0.023, 0.0017], ["Si", 0.4827, 0.7751, 0.997], ["Si", 0.7692, 0.4642, 0.9962], ["O", 0.6328, 0.1378, 0.651], ["Nb", 0.8914, 0.0649, 0.5272], ["O", 0.952, 0.9016, 0.874], ["O", 0.0269, 0.3911, 0.8002], ["O", 0.5373, 0.3237, 0.721], ["O", 0.8204, 0.8767, 0.7712], ["O", 0.2743, 0.3646, 0.7464], ["O", 0.2698, 0.4622, 0.951], ["Ga", 0.1815, 0.0009, 0.5842], ["O", 0.8097, 0.4245, 0.7676], ["O", 0.9501, 0.0578, 0.7186], ["Nb", 0.6598, 0.7843, 0.6517], ["O", 0.1309, 0.5614, 0.75], ["O", 0.2097, 0.0239, 0.9552], ["O", 0.2799, 0.0532, 0.5417], ["Nb", 0.861, 0.8534, 0.9195], ["O", 0.0916, 0.3706, 0.6344], ["Nb", 0.2283, 0.2398, 0.6563], ["O", 0.9665, 0.4506, 0.4781], ["O", 0.3879, 0.1916, 0.6493], ["O", 0.7907, 0.7002, 0.914], ["O", 0.1095, 0.1071, 0.8653], ["O", 0.9573, 0.2542, 0.5456], ["O", 0.9219, 0.1687, 0.6411], ["O", 0.6124, 0.6054, 0.872], ["Ga", 0.4327, 0.348, 0.7673], ["O", 0.0438, 0.2266, 0.9528], ["O", 0.5453, 0.4549, 0.6416], ["O", 0.8605, 0.4623, 0.8654], ["Ga", 0.7822, 0.5588, 0.5775], ["O", 0.5451, 0.1254, 0.8812], ["Ga", 0.1681, 0.7915, 0.6457], ["O", 0.8123, 0.6779, 0.5406], ["O", 0.2874, 0.2217, 0.8935], ["O", 0.8898, 0.1795, 0.8129], ["O", 0.6258, 0.1299, 0.4435], ["O", 0.0068, 0.9982, 0.5728], ["Nb", 0.4035, 0.548, 0.6411], ["O", 0.5426, 0.7285, 0.9536], ["O", 0.4805, 0.2866, 0.5163], ["O", 0.7076, 0.4863, 0.9508], ["O", 0.6822, 0.3181, 0.8339], ["O", 0.168, 0.1538, 0.6106], ["O", 0.7974, 0.9698, 0.9586], ["O", 0.7612, 0.1599, 0.7362], ["O", 0.9822, 0.7986, 0.9579], ["O", 0.7781, 0.1252, 0.574], ["O", 0.563, 0.8894, 0.6091], ["O", 0.4197, 0.2472, 0.8145], ["Ga", 0.0798, 0.7117, 0.7702], ["Ga", 0.1466, 0.139, 0.9208], ["O", 0.9101, 0.4692, 0.6021], ["O", 0.1478, 0.7818, 0.8166], ["Ga", 0.9338, 0.99, 0.6281], ["O", 0.6879, 0.8948, 0.887], ["O", 0.4845, 0.4983, 0.79], ["Ga", 0.752, 0.5382, 0.8994], ["O", 0.6554, 0.5912, 0.7159], ["O", 0.4863, 0.7085, 0.6422], ["Nb", 0.0275, 0.5511, 0.6426], ["Nb", 0.5818, 0.9886, 0.8491], ["O", 0.3362, 0.7453, 0.47], ["O", 0.7744, 0.9419, 0.5237], ["Ga", 0.4876, 0.6978, 0.4859], ["O", 0.0682, 0.808, 0.7231], ["Nb", 0.1161, 0.9723, 0.7236], ["Ga", 0.5387, 0.276, 0.8555], ["O", 0.5239, 0.5303, 0.4731], ["O", 0.5296, 0.7577, 0.5388], ["O", 0.2808, 0.1945, 0.473], ["O", 0.7282, 0.4265, 0.5431], ["Ga", 0.9728, 0.2959, 0.6006], ["Ga", 0.5163, 0.6319, 0.7516], ["O", 0.8602, 0.8639, 0.4415], ["Ga", 0.3622, 0.351, 0.9245], ["O", 0.5513, 0.8395, 0.7034], ["O", 0.2821, 0.8845, 0.6846], ["Ga", 0.4739, 0.545, 0.8463], ["O", 0.0091, 0.3137, 0.7234], ["O", 0.4603, 0.4075, 0.8807], ["Nb", 0.8515, 0.0508, 0.7749], ["Ga", 0.7033, 0.7887, 0.5254], ["O", 0.468, 0.2807, 0.9596], ["Ga", 0.5132, 0.1837, 0.688], ["O", 0.4071, 0.7737, 0.7696], ["O", 0.2509, 0.9468, 0.7612], ["O", 0.456, 0.0039, 0.4736], ["O", 0.0743, 0.9392, 0.6553], ["O", 0.1803, 0.1407, 0.7015], ["O", 0.4247, 0.0014, 0.8171], ["Ga", 0.637, 0.4416, 0.6912], ["Nb", 0.2891, 0.1212, 0.8395], ["O", 0.3635, 0.6009, 0.5876], ["Nb", 0.6436, 0.053, 0.6002], ["O", 0.5237, 0.0854, 0.56], ["O", 0.9476, 0.5489, 0.6922], ["O", 0.2485, 0.9446, 0.8562], ["Ga", 0.2531, 0.5148, 0.7141], ["O", 0.3453, 0.6533, 0.8447], ["O", 0.1309, 0.6161, 0.4472], ["O", 0.7759, 0.9271, 0.6266], ["O", 0.0013, 0.0094, 0.4824], ["O", 0.4579, 0.0703, 0.7258], ["O", 0.6548, 0.7501, 0.4686], ["Nb", 0.7749, 0.7252, 0.7497], ["Ga", 0.4261, 0.7753, 0.5889], ["Nb", 0.845, 0.3537, 0.8193], ["O", 0.6396, 0.7118, 0.7841], ["O", 0.1273, 0.6246, 0.9856], ["O", 0.0258, 0.991, 0.7851], ["O", 0.4062, 0.5829, 0.7094], ["O", 0.8294, 0.1818, 0.4843], ["O", 0.7214, 0.3585, 0.4663], ["Ga", 0.9656, 0.4854, 0.7493], ["O", 0.9183, 0.6461, 0.7734], ["Ga", 0.8613, 0.3537, 0.5082], ["O", 0.6905, 0.0339, 0.8083], ["Nb", 0.4035, 0.1282, 0.5129], ["O", 0.7771, 0.3541, 0.6793], ["Ga", 0.0783, 0.9461, 0.8391], ["Nb", 0.4052, 0.9096, 0.7242], ["Nb", 0.3342, 0.8126, 0.8241], ["O", 0.3767, 0.3801, 0.4357], ["O", 0.3757, 0.876, 0.9858], ["O", 0.0251, 0.7063, 0.6206], ["Nb", 0.8746, 0.2277, 0.6973], ["Ga", 0.5975, 0.3986, 0.5058], ["O", 0.2974, 0.4125, 0.6652], ["O", 0.4798, 0.8333, 0.8635], ["O", 0.2651, 0.8519, 0.5987], ["O", 0.2022, 0.6208, 0.662], ["Ga", 0.1313, 0.2987, 0.7685], ["O", 0.2009, 0.1671, 0.7942], ["O", 0.8828, 0.3692, 0.9879], ["O", 0.7164, 0.6507, 0.6224], ["O", 0.7871, 0.7859, 0.6934], ["Ga", 0.5916, 0.7529, 0.9005], ["O", 0.6294, 0.1228, 0.9873]]}, "structure_after_r2scan": {"lattice_angstrom": [[10.88, 0.0, 0.0], [0.0, 10.88, 0.0], [0.0, 0.0, 31.729]], "sites_fractional": [["Si", 0.9668, 0.9708, 0.4335], ["Si", 0.2822, 0.2682, 0.4272], ["Si", 0.0215, 0.5172, 0.4355], ["Si", 0.236, 0.7171, 0.4305], ["Si", 0.5228, 0.0372, 0.4249], ["Si", 0.7201, 0.2509, 0.4239], ["Si", 0.4758, 0.4851, 0.4214], ["Si", 0.7485, 0.7772, 0.4252], ["Si", 0.1223, 0.3738, 0.3905], ["Si", 0.3737, 0.1271, 0.3823], ["Si", 0.1227, 0.8715, 0.3927], ["Si", 0.3678, 0.6277, 0.3818], ["Si", 0.6181, 0.3805, 0.3792], ["Si", 0.876, 0.1306, 0.3908], ["Si", 0.6196, 0.8864, 0.3824], ["Si", 0.8717, 0.6228, 0.392], ["Si", 0.0009, 0.2501, 0.3451], ["Si", 0.2443, 0.9944, 0.3446], ["Si", 0.9981, 0.7485, 0.346], ["Si", 0.245, 0.4929, 0.3426], ["Si", 0.4972, 0.2491, 0.3394], ["Si", 0.7547, 0.008, 0.3428], ["Si", 0.4988, 0.7525, 0.3419], ["Si", 0.7545, 0.5053, 0.343], ["Si", 0.125, 0.125, 0.3], ["Si", 0.375, 0.375, 0.3], ["Si", 0.125, 0.625, 0.3], ["Si", 0.375, 0.875, 0.3], ["Si", 0.625, 0.125, 0.3], ["Si", 0.875, 0.375, 0.3], ["Si", 0.625, 0.625, 0.3], ["Si", 0.875, 0.875, 0.3], ["Si", 0.0, 0.0, 0.2572], ["Si", 0.25, 0.25, 0.2572], ["Si", 0.0, 0.5, 0.2572], ["Si", 0.25, 0.75, 0.2572], ["Si", 0.5, 0.0, 0.2572], ["Si", 0.75, 0.25, 0.2572], ["Si", 0.5, 0.5, 0.2572], ["Si", 0.75, 0.75, 0.2572], ["Si", 0.125, 0.375, 0.2143], ["Si", 0.375, 0.125, 0.2143], ["Si", 0.125, 0.875, 0.2143], ["Si", 0.375, 0.625, 0.2143], ["Si", 0.625, 0.375, 0.2143], ["Si", 0.875, 0.125, 0.2143], ["Si", 0.625, 0.875, 0.2143], ["Si", 0.875, 0.625, 0.2143], ["Si", 0.0, 0.25, 0.1714], ["Si", 0.25, 0.0, 0.1714], ["Si", 0.0, 0.75, 0.1714], ["Si", 0.25, 0.5, 0.1714], ["Si", 0.5, 0.25, 0.1714], ["Si", 0.75, 0.0, 0.1714], ["Si", 0.5, 0.75, 0.1714], ["Si", 0.75, 0.5, 0.1714], ["Si", 0.125, 0.125, 0.1286], ["Si", 0.375, 0.375, 0.1286], ["Si", 0.125, 0.625, 0.1286], ["Si", 0.375, 0.875, 0.1286], ["Si", 0.625, 0.125, 0.1286], ["Si", 0.875, 0.375, 0.1286], ["Si", 0.625, 0.625, 0.1286], ["Si", 0.875, 0.875, 0.1286], ["Si", 0.0023, 0.9983, 0.0856], ["Si", 0.2515, 0.2489, 0.085], ["Si", 0.9998, 0.4983, 0.0855], ["Si", 0.2554, 0.7457, 0.0859], ["Si", 0.5003, 0.9986, 0.0861], ["Si", 0.7533, 0.2488, 0.0868], ["Si", 0.5008, 0.4998, 0.0844], ["Si", 0.7509, 0.7479, 0.0844], ["Si", 0.1289, 0.3758, 0.0425], ["Si", 0.3745, 0.1211, 0.0426], ["Si", 0.1308, 0.8729, 0.0444], ["Si", 0.3786, 0.6239, 0.0396], ["Si", 0.6267, 0.3697, 0.0439], ["Si", 0.883, 0.1294, 0.0434], ["Si", 0.6255, 0.875, 0.0423], ["Si", 0.8705, 0.617, 0.0409], ["Si", 0.9886, 0.2716, 0.9993], ["Si", 0.2695, 0.9774, 0.9997], ["Si", 0.0279, 0.7224, 0.006], ["Si", 0.2301, 0.518, 0.9981], ["Si", 0.5233, 0.2246, 0.0025], ["Si", 0.7328, 0.0278, 0.0049], ["Si", 0.48, 0.7754, 0.9984], ["Si", 0.7679, 0.4637, 0.9985], ["O", 0.6388, 0.1391, 0.6473], ["Nb", 0.8952, 0.0668, 0.5264], ["O", 0.967, 0.8919, 0.8843], ["O", 0.0256, 0.4177, 0.8021], ["O", 0.5383, 0.3265, 0.7213], ["O", 0.7952, 0.9093, 0.7509], ["O", 0.2745, 0.3896, 0.7532], ["O", 0.27, 0.4637, 0.9524], ["Ga", 0.1943, 0.0112, 0.5823], ["O", 0.8135, 0.4488, 0.7673], ["O", 0.9918, 0.0857, 0.7299], ["Nb", 0.6664, 0.7879, 0.6475], ["O", 0.1295, 0.5894, 0.751], ["O", 0.2118, 0.0255, 0.9559], ["O", 0.3079, 0.0639, 0.5448], ["Nb", 0.8607, 0.8557, 0.9262], ["O", 0.1043, 0.3849, 0.6286], ["Nb", 0.2474, 0.2638, 0.6527], ["O", 0.9727, 0.4516, 0.478], ["O", 0.4046, 0.2146, 0.643], ["O", 0.7785, 0.7059, 0.9188], ["O", 0.1097, 0.1108, 0.8681], ["O", 0.9724, 0.257, 0.5451], ["O", 0.9487, 0.1702, 0.646], ["O", 0.6145, 0.6113, 0.8731], ["Ga", 0.4347, 0.3554, 0.7683], ["O", 0.0431, 0.2302, 0.9541], ["O", 0.5421, 0.4686, 0.6462], ["O", 0.8565, 0.4719, 0.8677], ["Ga", 0.7856, 0.5702, 0.5705], ["O", 0.5507, 0.1355, 0.8824], ["Ga", 0.1814, 0.7975, 0.6421], ["O", 0.8132, 0.6889, 0.5334], ["O", 0.2905, 0.2256, 0.8942], ["O", 0.8943, 0.2048, 0.81], ["O", 0.6218, 0.1447, 0.4385], ["O", 0.025, 0.0026, 0.5714], ["Nb", 0.4034, 0.5673, 0.6432], ["O", 0.5338, 0.7256, 0.9544], ["O", 0.4888, 0.2981, 0.5124], ["O", 0.7013, 0.4864, 0.9536], ["O", 0.6803, 0.3296, 0.8305], ["O", 0.175, 0.1733, 0.6053], ["O", 0.8026, 0.9809, 0.9616], ["O", 0.7788, 0.163, 0.7324], ["O", 0.9733, 0.7921, 0.9641], ["O", 0.8171, 0.1174, 0.583], ["O", 0.5709, 0.8985, 0.6045], ["O", 0.4209, 0.253, 0.8151], ["Ga", 0.076, 0.7411, 0.7706], ["Ga", 0.1486, 0.1436, 0.9235], ["O", 0.9101, 0.5016, 0.6006], ["O", 0.1582, 0.7994, 0.8164], ["Ga", 0.9386, 0.9987, 0.6237], ["O", 0.6888, 0.9048, 0.8913], ["O", 0.4897, 0.5044, 0.7917], ["Ga", 0.7494, 0.5431, 0.9033], ["O", 0.653, 0.5949, 0.7183], ["O", 0.4853, 0.7264, 0.6418], ["Nb", 0.0283, 0.5589, 0.6379], ["Nb", 0.5868, 0.9956, 0.8525], ["O", 0.3331, 0.75, 0.4688], ["O", 0.7602, 0.9543, 0.5303], ["Ga", 0.4868, 0.7051, 0.4825], ["O", 0.0685, 0.8363, 0.7238], ["Nb", 0.1333, 0.9912, 0.714], ["Ga", 0.5422, 0.2835, 0.8557], ["O", 0.5271, 0.5368, 0.4699], ["O", 0.5274, 0.761, 0.5361], ["O", 0.2867, 0.1958, 0.4726], ["O", 0.7366, 0.4318, 0.5384], ["Ga", 0.0222, 0.2622, 0.5985], ["Ga", 0.5196, 0.6382, 0.7543], ["O", 0.8545, 0.8715, 0.4426], ["Ga", 0.3657, 0.356, 0.9263], ["O", 0.5682, 0.8441, 0.7031], ["O", 0.2974, 0.8879, 0.6813], ["Ga", 0.477, 0.5502, 0.8483], ["O", 0.0198, 0.3345, 0.7257], ["O", 0.4612, 0.4121, 0.8816], ["Nb", 0.8573, 0.0586, 0.779], ["Ga", 0.699, 0.8, 0.5233], ["O", 0.471, 0.2789, 0.9593], ["Ga", 0.5232, 0.1915, 0.6844], ["O", 0.4097, 0.7928, 0.7711], ["O", 0.2565, 0.9757, 0.7537], ["O", 0.4681, 0.0088, 0.4729], ["O", 0.0895, 0.953, 0.6509], ["O", 0.2029, 0.1652, 0.6959], ["O", 0.4295, 0.0096, 0.819], ["Ga", 0.6419, 0.4461, 0.6933], ["Nb", 0.2891, 0.1303, 0.8409], ["O", 0.371, 0.6071, 0.5884], ["Nb", 0.6593, 0.056, 0.5964], ["O", 0.5537, 0.1062, 0.5555], ["O", 0.9624, 0.5526, 0.69], ["O", 0.2557, 0.9541, 0.8588], ["Ga", 0.2533, 0.5344, 0.7176], ["O", 0.351, 0.6607, 0.8448], ["O", 0.1296, 0.62, 0.4471], ["O", 0.7849, 0.9245, 0.6277], ["O", 0.0037, 0.0062, 0.4826], ["O", 0.4676, 0.0737, 0.7204], ["O", 0.6503, 0.7601, 0.4666], ["Nb", 0.769, 0.7444, 0.7448], ["Ga", 0.4335, 0.7843, 0.5863], ["Nb", 0.844, 0.3745, 0.819], ["O", 0.6412, 0.7273, 0.7834], ["O", 0.1265, 0.6232, 0.9873], ["O", 0.9817, 0.9659, 0.8017], ["O", 0.4047, 0.606, 0.7126], ["O", 0.8312, 0.181, 0.4915], ["O", 0.7309, 0.3582, 0.4618], ["Ga", 0.9691, 0.5085, 0.7491], ["O", 0.9146, 0.6773, 0.7707], ["Ga", 0.8692, 0.3497, 0.5061], ["O", 0.705, 0.0365, 0.8136], ["Nb", 0.4176, 0.1389, 0.51], ["O", 0.7837, 0.3619, 0.6803], ["Ga", 0.0818, 0.9464, 0.8478], ["Nb", 0.4179, 0.913, 0.7218], ["Nb", 0.3431, 0.8218, 0.8267], ["O", 0.3741, 0.3848, 0.4357], ["O", 0.3749, 0.8774, 0.9865], ["O", 0.0398, 0.7197, 0.6199], ["Nb", 0.8905, 0.2424, 0.6986], ["Ga", 0.6089, 0.4055, 0.5004], ["O", 0.3005, 0.4252, 0.6711], ["O", 0.486, 0.8402, 0.8659], ["O", 0.2756, 0.8605, 0.5959], ["O", 0.217, 0.6327, 0.661], ["Ga", 0.1304, 0.3189, 0.7732], ["O", 0.195, 0.1799, 0.7968], ["O", 0.8815, 0.371, 0.9878], ["O", 0.7016, 0.6608, 0.6123], ["O", 0.7966, 0.7569, 0.6852], ["Ga", 0.5982, 0.7575, 0.9038], ["O", 0.6284, 0.124, 0.9884]]}, "definitions": "The barrier for holes is the channel's valence edge less the insulator's, and that for electrons is the insulator's conduction edge less the channel's. By our own rule, the glass's valence edge passes over one filled level for every 20 anions, which in oxides usually puts it 0.2 to 0.7 eV under the highest, and with nitrogen can put it further. Its conduction edge passes over up to as many empty levels that are spread over fewer than ten atoms.", "notes_on_the_results": {"why_null": "Most of this design's stacks have no gap, so charge can cross their interfaces and pin the line-up. The mean barriers are left null, as are those of each stack with no gap."}, "run_times": ["r²SCAN and HSE06 on the channel's crystal in our DFT code (8 atoms): 26 s on 16 vCPUs (Intel Xeon).", "melt, quench and vibrations of the glass with PET-MAD, 6 runs (110 atoms): 2,118 to 2,703 s each on 4 vCPUs (AMD EPYC).", "r²SCAN relaxation of the glass in our DFT code, 6 runs (110 atoms): 186 to 774 s each on 16 vCPUs (AMD EPYC, Intel Xeon).", "levels of the glass in our DFT code, once with HSE06 and twice with dielectric-dependent PBE0, 6 runs (110 atoms): 382 to 676 s each on 16 vCPUs (AMD EPYC, Intel Xeon).", "melt and quench of the insulator on the channel with PET-MAD, 10 runs (226 atoms): 1,170 to 1,591 s each on 16 vCPUs (AMD EPYC).", "r²SCAN relaxation of the stack in our DFT code, 10 runs (226 atoms): 183 to 488 s each on 16 vCPUs (AMD EPYC, Intel Xeon)."]}